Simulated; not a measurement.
{"material": "amorphous Si₅₅Y₃₆Ca₉ oxide", "nominal_atomic_percent": {"Ca": 3.3, "O": 63.37, "Si": 20.15, "Y": 13.19}, "how_its_cells_were_made": "The learned potential PET-MAD-S 1.6 cooled 6 melts of about 99 atoms (starting temperature 3900 to 4200 K) at 86 to 93 K/ps, with its pressure corrected to DFT's, to 45% of their starting temperature, and then to 300 K in a few ps. VASP, in r²SCAN+rVV10 without spin, then relaxed each glass's atoms and volume at 0 K. Springs kept the hot anions from pairing. So fast a quench leaves more disorder than a real glass has, and the composition may really crystallise or unmix.", "cell": "Number 6 of 6. One cell's values scatter about the glass's.", "atoms_in_the_cell": {"Ca": 4, "O": 62, "Si": 20, "Y": 12}, "structure": {"method": "A learned potential's quench, last relaxed in r²SCAN+rVV10 by our DFT code.", "cubic_cell_side_angstrom": 10.927, "positions_angstrom": {"Ca": [[2.55, 2.53, 3.6], [9.43, 4.87, 10.17], [6.81, 10.26, 7.11], [7.31, 10.6, 0.43]], "O": [[8.3, 2.79, 10.81], [0.0, 5.97, 9.08], [8.78, 3.8, 2.42], [8.87, 8.91, 4.81], [7.24, 10.82, 4.8], [3.17, 10.51, 6.97], [9.82, 1.67, 1.43], [8.58, 6.84, 0.3], [7.3, 5.16, 9.61], [4.51, 5.0, 3.12], [7.56, 1.11, 2.12], [4.76, 7.82, 2.36], [0.74, 3.16, 9.87], [0.66, 8.76, 0.3], [4.62, 3.87, 0.11], [6.56, 3.26, 1.73], [6.62, 3.91, 6.94], [10.59, 6.9, 6.65], [3.81, 7.5, 10.33], [3.18, 0.93, 9.25], [0.65, 9.13, 8.69], [9.81, 0.35, 3.83], [8.09, 6.79, 2.94], [5.75, 1.52, 10.79], [2.2, 5.0, 4.17], [2.04, 6.79, 2.2], [10.68, 1.72, 7.85], [8.39, 5.0, 5.11], [4.32, 1.9, 2.04], [10.88, 4.38, 1.06], [2.16, 5.26, 10.83], [0.11, 2.74, 3.35], [4.26, 4.28, 5.6], [6.73, 3.14, 4.47], [5.23, 9.53, 0.29], [10.24, 7.92, 2.37], [0.96, 4.47, 7.05], [1.09, 0.47, 2.41], [0.84, 0.3, 10.41], [1.79, 10.01, 4.91], [6.25, 6.57, 4.72], [6.21, 6.04, 0.98], [3.91, 0.81, 4.58], [0.93, 7.45, 4.44], [5.51, 10.21, 2.72], [5.43, 0.92, 7.8], [3.05, 9.83, 1.61], [1.93, 1.68, 5.85], [10.79, 5.36, 3.4], [4.75, 9.53, 8.73], [5.69, 8.68, 6.0], [4.36, 3.7, 8.15], [3.78, 6.86, 5.15], [8.16, 1.47, 8.38], [9.45, 10.26, 10.13], [2.05, 2.89, 1.25], [1.98, 6.88, 7.72], [5.25, 6.17, 7.18], [7.85, 8.98, 1.77], [9.21, 0.02, 6.42], [8.8, 2.6, 6.09], [6.44, 7.72, 9.79]], "Si": [[8.12, 2.5, 1.5], [9.24, 1.5, 7.17], [4.11, 0.09, 8.24], [2.71, 0.29, 5.52], [5.26, 7.15, 5.87], [0.61, 5.93, 7.57], [5.01, 8.5, 9.96], [4.56, 9.3, 1.8], [10.65, 1.22, 2.74], [1.31, 6.2, 3.49], [10.38, 4.02, 2.57], [1.35, 3.92, 0.24], [5.23, 2.66, 0.93], [3.77, 5.37, 4.49], [7.67, 3.68, 5.66], [8.78, 7.68, 1.74], [5.06, 4.54, 7.01], [7.05, 6.4, 10.6], [0.1, 9.79, 10.09], [8.83, 10.53, 4.88]], "Y": [[5.87, 1.25, 3.63], [6.67, 8.6, 3.71], [1.81, 2.7, 7.81], [6.28, 2.83, 9.11], [1.25, 8.6, 6.59], [1.61, 7.24, 9.93], [4.01, 5.88, 1.09], [6.8, 5.05, 3.12], [2.65, 0.85, 0.53], [9.99, 1.53, 10.0], [9.56, 6.82, 4.72], [1.19, 9.05, 2.62]]}}, "density": {"method": "The volume that VASP's r²SCAN+rVV10 gave after the learned potential's quench.", "known_error": "It was 4% from the measured density (root mean square) in 45 oxide glasses and dense films.", "g_per_cm3": 3.54}, "thermal_conductivity": {"method": "Calculated by the harmonic theory of Allen and Feldman, in r²SCAN+rVV10 without spin, by our plane-wave PAW DFT code. That relaxed the cell's atoms again at its volume, to 0.003 eV/Å, and found its force constants by perturbation theory, at 500 eV and Γ. They were interpolated to 4×4×4 wavevectors, with the long-ranged forces of the Born charges. A mode's diffusivity sums its couplings to the others by the heat flux, and we gave that sum's delta function a Gaussian's standard deviation of 1.3 meV, which is four spacings of the lower half of the modes. The modes have Bose–Einstein statistics, and the structure is frozen at every temperature. Anharmonicity, the long free paths of sound waves, any electrons' heat and a film's interfaces are left out.", "known_error": "It usually reads low, and it failed its check on films. For about 55 bulk oxide glasses at room temperature, it gave a median 0.8 of the measured value, and 0.65 to 1.1 for eight in ten. About a quarter of those were measured as diffusivities, which we multiplied by our own heat capacities. For 19 oxide and nitride films the median was 0.8 too, but that range was 0.5 to 1.6, and it predicted the changes between one laboratory's films no better than assuming none. In–Zn and In–Ga–Zn oxides read 0.45 to 0.75, and no oxide of Hf or Zr could be checked. Other temperatures are nearly unchecked, and the cold values can be much lower still, as Si₃N₄'s was at 100 K.", "at_300_k_w_per_m_k": 0.711, "along_x_y_and_z_at_300_k_w_per_m_k": [0.73, 0.722, 0.681], "by_temperature_w_per_m_k": {"100 K": 0.396, "150 K": 0.527, "200 K": 0.61, "250 K": 0.668, "300 K": 0.711, "400 K": 0.769, "500 K": 0.806, "600 K": 0.83}}, "dielectric_response": {"method": "Perturbation theory in r²SCAN+rVV10 by our DFT code, on a shifted 2×2×2 mesh, with the ions' part from the harmonic modes at Γ. One soft mode can dominate that part in a cell.", "known_error": "These weren't themselves checked against measurements. In 356 oxide cells both constants were a median 2% above those of a method in VASP, whose static constant erred by about 25% against measured oxides. That one was 1.6 to 1.8 times too high for five of nine films with much La or Zr, and only 0.4 to 0.6 of the four highest measured constants, those of Nb₂O₅, SrTa₂O₆, LaLuO₃ and a bismuth borate.", "electronic_dielectric_constant": 2.9, "static_dielectric_constant": 9.48, "mean_born_charges_e": {"Ca": 2.43, "O": -1.89, "Si": 3.16, "Y": 3.67}}, "run_times": ["r²SCAN+rVV10 relaxation, perturbation theory with a field and Allen–Feldman sums in our DFT code (98 atoms): 425 s on 16 vCPUs (AMD EPYC)."]}